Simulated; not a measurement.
{"formula": "Fe2Ni3", "space_group": "C2/m", "property": "orbital make-up of the electronic states", "method": {"name": "r²SCAN, with Löwdin's projections of the states", "program": "our DFT code", "known_error": "In our tests on 61 crystals, our DFT code and VASP agreed within 0.05 eV on a centre and 1 point on a share nine times in ten, but another choice of orbitals often changes a share by 10 to 60% of itself, and typically moves a centre by 0.1 eV, or by 0.3 for an early metal's d and 0.7 for a metal's p."}, "notes": ["Our DFT code projects the states on free atoms' orbitals, made orthogonal by Löwdin's method, and our own script averages over energy, so counts and shares are approximate.", "A shell's centre is the mean energy of the middle 80% of its filled states, over all its element's atoms, and its marks are the means around their 10% and 90% points. Its count includes its share of the bonds, so a formally empty shell has one too.", "Energies are from the Fermi level, and states are counted down to −12 eV. A shell may have gaps between its marks, so its centre is a mean and needn't be a level. Weight in a distant band can pull a mark far out, and the centre too.", "Densities of states are of both spins, and are converged to about 5%, except beside narrow peaks and in dips. Those at the Fermi level are averaged over about 0.1 eV, so beside a steep edge they take in its tail.", "The rest of the states lies in shells that aren't named, such as most elements' outer s, or in no orbital, as between the atoms. Most metals' empty p shells aren't projected on, so their neighbours' counts and shares take in part of that weight.", "The remaining notes are on the crystal's structure and ground state.", "r²SCAN puts the magnetic metals Cr, Fe and Co too low in energy beside many of their compounds, so one that has been made can seem unstable, most of all where that element is among its competing phases.", "r²SCAN can give a metal moments that are too large, or that the real one lacks, and can choose the wrong order."], "structure": {"cell": {"a": 7.859, "b": 3.513, "c": 5.565, "beta": 133.83}, "sites": [["Fe", "4i", 0.4081, 0, 0.2034], ["Ni", "2a", 0, 0, 0], ["Ni", "4i", 0.1996, 0, 0.6023]], "relaxed_in": "r²SCAN", "starting_structure": "a calculated one from the Alexandria database"}, "values": {"filled_shells": {"Fe 3d": {"electrons_per_atom": 6.7, "centre_eV": -3.29, "lower_mark_eV": -5.2, "upper_mark_eV": -1.1}, "Ni 3d": {"electrons_per_atom": 8.8, "centre_eV": -2.37, "lower_mark_eV": -4.3, "upper_mark_eV": -1.0}}, "states_at_the_fermi_level_per_eV_per_atom": 0.66, "mean_states_per_eV_per_atom_in_ranges_from_the_fermi_level": {"−1.5 to 0 eV": 1.29, "−0.3 to 0 eV": 0.72, "0 to 0.3 eV": 0.74, "0 to 1.5 eV": 0.83}, "shares_at_the_fermi_level_percent": {"Ni 3d": 50, "Fe 3d": 35, "the rest": 16}, "states_at_the_fermi_level_per_eV_per_atom_of_its_element": {"Fe 3d": 0.58, "Ni 3d": 0.55}}, "ground_state": {"method": "r²SCAN", "program": "our DFT code", "energy_above_hull_meV_per_atom": 41, "magnetic_order": "ferromagnetic"}, "notes_on_the_results": {"notes": ["Within 1.5 eV of the Fermi level the density of states, per eV and atom and averaged over about 0.1 eV, is highest (2.84) at −1.35 eV. Within 1.5 eV of the Fermi level it is lowest (0.52) at −0.45 eV."]}, "run_times": {"this_property": ["Our DFT code, r²SCAN single point with density of states (5 atoms, 12×12×12 k-mesh, 22×22×22 k-mesh for the density of states, spin-polarised): 78 s on 16 vCPUs (AMD EPYC)."]}}